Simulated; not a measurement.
{"formula": "Ti3Rh2In3", "space_group": "P-62m", "property": "surface energy and work function", "of": {"face": "(1 1 -2 0)", "terminations": ["2 Rh, with Ti at 0.59 Å beneath it as cut", "2 In, with In at 1.06 Å beneath it as cut"]}, "method": {"name": "r²SCAN on a slab", "program": "dft", "known_error": "In our r²SCAN tests, work functions were 0.2 eV too low on average and up to 0.7 (37 faces of 16 crystals), and five elements' mean surface energies within 21% of measurement; compounds' are untested."}, "notes": ["The surface stress is rough: in our test on one face of a metal, it went from 0.8 to 1.9 N/m with the mesh and the thickness.", "The cut breaks 15.5 Ti–In (2.94 to 3.06 Å), 10.3 Rh–In (2.84 Å), 10.3 Ti–Rh (2.67 Å) and 5.2 In–In (2.98 Å) bonds per nm², for the two new faces together.", "The slab's two sides differ, so its energy and stress are their means, and any pair of numbers is in the order of the terminations.", "The slab is bare and stoichiometric. A learned potential (PET-OMat) chose its cut and starting positions, from which r²SCAN relaxed it, with its middle held. A reconstruction may have been missed, and no other thickness was tried."], "values": {"mean_surface_energy_J_per_m2": 1.62, "work_function_eV": [4.46, 4.34], "mean_tensile_surface_stress_averaged_over_directions_N_per_m": 2.3, "outer_atoms_move_out_from_slab_middle_A": [{"Rh": -0.13}, {"In": 0.09}]}, "structure": {"cell": {"a": 7.276, "c": 3.069}, "sites": [["Ti", "3f", 0.4189, 0, 0], ["Rh", "2d", "1/3", "2/3", 0.5], ["In", "3g", 0.7635, 0, 0.5]], "relaxed_in": "r²SCAN", "starting_structure": "a calculated one from the Materials Project", "slab": {"atoms": 24, "thickness_A": 10.9, "surface_cell": {"a": 3.07, "b": 12.6, "gamma": 90.0}}}, "ground_state": {"method": "r²SCAN", "program": "dft", "energy_above_hull_meV_per_atom": 0, "magnetic_order": "none"}, "run_times": {"this_property": ["The learned potential PET-OMat, first guess at the structure, which DFT may not use (8 atoms): 9 s on 4 vCPUs (Intel Xeon).", "The learned potential PET-OMat, screening and relaxations of candidate slabs, 3 runs (at most 112 atoms): from 39 s (1 face) to 3.2 min (8 faces) on 16 vCPUs (AMD EPYC), summing to 4.6 min.", "r²SCAN relaxation in a fixed cell, 3 runs (cell with vacuum): from 57 s (24 atoms, 36 k-points, 4 steps) to 2.8 min (32 atoms, 36 k-points, 5 steps) on 4 vCPUs (Intel Xeon 6975P-C), summing to 5.5 min.", "r²SCAN single point, 6 runs: from 58 s (8 atoms, 1,584 k-points) to 4.0 min (24 atoms, 90 k-points, cell with vacuum) on 4 vCPUs, summing to 13 min.", "r²SCAN relaxation in a fixed cell, 2 runs (cell with vacuum): 28 s (32 atoms, 25 k-points, 4 steps) and 2.2 min (64 atoms, 15 k-points, 5 steps) on 16 vCPUs (AMD EPYC).", "r²SCAN single point, 3 runs: from 30 s (32 atoms, 64 k-points, cell with vacuum) to 2.8 min (64 atoms, 40 k-points, cell with vacuum) on 16 vCPUs (AMD EPYC), summing to 4.2 min.", "r²SCAN single point (8 atoms, 1,408 k-points): 31 s on 4 vCPUs (AMD EPYC).", "Together these used 4.4 vCPU-hours.", "These runs were for 5 cuts of its faces together."]}}